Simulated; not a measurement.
{"formula": "Hf2Zn2Al", "space_group": "P4/mbm", "property": "relaxed structure and formation energy", "method": {"name": "r²SCAN", "program": "dft", "known_error": "On alloys and other crystals with few anions or none in our tests, it missed measured formation enthalpies by 0.05 eV per atom and volumes by 1.5% on average. Its competing phases and elements may have used any of our builds. Put on one zero, their energies agreed within 0.13 meV per atom in nine of ten, but about one magnetic run in fifty ended in another state."}, "notes": ["A learned potential took the relaxation's first steps, and DFT finished it. No distortion of lower symmetry was looked for, except any that an order of spins or orbitals brings, so the crystal may be unstable against one.", "The values with spin–orbit coupling rest on a further run, with no atom moved. All the others leave it out.", "The hull is built from a list of measured and predicted phases of these elements, in the same method. Most of those were relaxed by a learned potential and then loosely by DFT, which in a few left the potential's cell as it was.", "In our tests the cohesive energies of 22 transition metals missed by 0.4 eV per atom on average, and a compound carries its elements' errors in proportion.", "The states at the Fermi level are averaged over about 0.1 eV.", "The formation energy is relative to hcp Hf, hcp Zn and fcc Al.", "Our list of phases has no other structure of this formula, so none was compared."], "structure": {"cell": {"a": 6.497, "c": 4.144}, "sites": [["Hf", "4g", 0.1694, 0.6694, 0], ["Zn", "4h", 0.3682, 0.8682, 0.5], ["Al", "2b", 0, 0, 0.5]], "relaxed_in": "r²SCAN", "before_relaxation": {"source": "a calculated one from the Alexandria database", "space_group": "P4/mbm", "cell": {"a": 6.561, "c": 4.145}, "sites": [["Hf", "4g", 0.169, 0.669, 0], ["Zn", "4h", 0.368, 0.868, 0.5], ["Al", "2b", 0, 0, 0.5]]}}, "values": {"formation_energy_eV_per_atom": -0.335, "energy_above_hull_meV_per_atom": 33, "cohesive_energy_eV_per_atom": 4.19, "band_gap_eV": 0.0, "states_at_fermi_level_per_eV_per_atom": 0.46, "unenhanced_sommerfeld_coefficient_mJ_per_K2_per_mol_of_atoms": 1.08, "density_g_per_cm3": 9.77, "volume_Å3_per_atom": 17.49, "magnetic_order": "none", "formation_energy_with_spin_orbit_eV_per_atom": -0.334, "band_gap_with_spin_orbit_eV": 0.0, "states_at_fermi_level_with_spin_orbit_per_eV_per_atom": 0.46, "dimensions_of_bonding": 3, "is_polar": false, "nearest_neighbours_Å": {"Zn–Zn": 2.42, "Zn–Al": 2.54, "Hf–Zn": 2.76}, "neighbours": {"Hf": "6 Zn (2 at 2.76 and 4 at 2.86 Å), 5 Hf (1 at 3.11 and 4 at 3.41 Å) and 4 Al at 3.18 Å", "Zn": "1 Zn at 2.42 Å, 2 Al at 2.54 Å and 6 Hf (2 at 2.76 and 4 at 2.86 Å)", "Al": "4 Zn at 2.54 Å and 8 Hf at 3.18 Å [cuboctahedron]"}, "lowest_mixture_of_other_formulas": [{"formula": "HfZn2", "space_group": "Fd-3m", "share_of_atoms": 0.48, "formation_energy_eV_per_atom": -0.288, "structure_is_from": "the Materials Project"}, {"formula": "Hf4Al3", "space_group": "P6/mmm", "share_of_atoms": 0.28, "formation_energy_eV_per_atom": -0.446, "structure_is_from": "the Materials Project"}, {"formula": "HfZnAl", "space_group": "Imma", "share_of_atoms": 0.24, "formation_energy_eV_per_atom": -0.435, "structure_is_from": "the Materials Project"}], "energy_above_that_mixture_meV_per_atom": 33}, "notes_on_the_results": {"notes": ["No lower state came from starting with parallel spins."]}, "run_times": {"relaxation_and_ground_state": ["The learned potential PET-MAD, first guess at the structure, which DFT may not use (10 atoms): 11 s on 4 vCPUs (AMD EPYC).", "r²SCAN single point, 5 runs (10 atoms): from 9 s (48 k-points, spin-polarised) to 22 s (504 k-points) on 4 vCPUs, summing to 70 s.", "r²SCAN relaxation (10 atoms, 216 k-points, 4 steps): 12 s on 4 vCPUs (AMD EPYC).", "r²SCAN single point with band energies (10 atoms, 250 k-points, bands at 138 k-points): 12 s on 16 vCPUs (Intel Xeon).", "r²SCAN single point with density of states (10 atoms, 175 k-points, 1,400-point k-mesh for the density of states): 17 s on 16 vCPUs (Intel Xeon).", "r²SCAN+SOC single point with density of states (10 atoms, 175 k-points, 1,400-point k-mesh for the density of states): 37 s on 16 vCPUs (AMD EPYC).", "Together these used 24 vCPU-minutes."]}}